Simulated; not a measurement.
{"formula": "Rb5Li6B11O22", "space_group": "C2", "property": "relaxed structure and ground state", "method": {"name": "vdW-DF2", "program": "VASP 6.6.1", "in_general": "The crystal is relaxed with density functional theory in VASP, a plane-wave PAW code, using vdW-DF2, a nonlocal van der Waals functional, with spin. DFT starts from a learned potential's guess (PET-MAD or PET-OMat) where that lies near the starting structure, and from the starting structure too where the guess goes far. A few collinear magnetic orders are tried wherever a moment survives, and the relaxation keeps the starting symmetry unless such an order lowers it. All this is at 0 K, for perfectly ordered crystals, without zero-point energy, spin–orbit coupling or a Hubbard U. VASP gives the energies, forces and stresses, and our own optimiser moves the atoms and the cell, with the stress corrected for the finite cutoff."}, "structure": {"cell": {"a": 11.833, "b": 7.177, "c": 14.028, "beta": 107.22}, "sites": [["Rb", "2a", 0, 0, 0], ["Rb", "4c", 0.1747, 0.1576, 0.7874], ["Rb", "4c", 0.201, 0.3605, 0.4117], ["Li", "4c", 0.0834, 0.532, 0.5937], ["Li", "4c", 0.206, 0.3218, 0.046], ["Li", "4c", 0.2272, 0.6861, 0.7671], ["B", "2b", 0, 0.1572, 0.5], ["B", "4c", 0.006, 0.8604, 0.4096], ["B", "4c", 0.0134, 0.7237, 0.7648], ["B", "4c", 0.0487, 0.4263, 0.1631], ["B", "4c", 0.1459, 0.5708, 0.9258], ["B", "4c", 0.1565, 0.9179, 0.317], ["O", "2b", 0, 0.3457, 0.5], ["O", "2b", 0, 0.7544, 0.5], ["O", "4c", 0.0442, 0.0534, 0.589], ["O", "4c", 0.0517, 0.5405, 0.2445], ["O", "4c", 0.0627, 0.4231, 0.9152], ["O", "4c", 0.0627, 0.7549, 0.6805], ["O", "4c", 0.0686, 0.8733, 0.2267], ["O", "4c", 0.1195, 0.7187, 0.8574], ["O", "4c", 0.1311, 0.881, 0.4068], ["O", "4c", 0.14, 0.3221, 0.1575], ["O", "4c", 0.2388, 0.4919, 0.6823], ["O", "4c", 0.2515, 0.0671, 0.0011]], "relaxed_in": "vdW-DF2", "starting_structure": "a measured one from the Crystallography Open Database", "before_relaxation": {"space_group": "C2", "cell": {"a": 11.625, "b": 7.101, "c": 13.744, "beta": 106.87}, "sites": [["Rb", "2a", 0, 0, 0], ["Rb", "4c", 0.1758, 0.1466, 0.7871], ["Rb", "4c", 0.2034, 0.3501, 0.4114], ["Li", "4c", 0.0799, 0.5226, 0.5963], ["Li", "4c", 0.2077, 0.3151, 0.0458], ["Li", "4c", 0.2266, 0.6755, 0.7673], ["B", "2b", 0, 0.1541, 0.5], ["B", "4c", 0.0058, 0.8561, 0.4099], ["B", "4c", 0.0134, 0.7168, 0.7655], ["B", "4c", 0.048, 0.4195, 0.1646], ["B", "4c", 0.1471, 0.5635, 0.9269], ["B", "4c", 0.1573, 0.9113, 0.3168], ["O", "2b", 0, 0.3392, 0.5], ["O", "2b", 0, 0.7504, 0.5], ["O", "4c", 0.0457, 0.0479, 0.5894], ["O", "4c", 0.0498, 0.5354, 0.2453], ["O", "4c", 0.0629, 0.416, 0.9139], ["O", "4c", 0.0642, 0.7543, 0.6813], ["O", "4c", 0.0698, 0.8657, 0.225], ["O", "4c", 0.1184, 0.7156, 0.8587], ["O", "4c", 0.1306, 0.8768, 0.4061], ["O", "4c", 0.14, 0.3174, 0.1591], ["O", "4c", 0.2362, 0.4804, 0.6836], ["O", "4c", 0.2495, 0.0596, 0.0011]]}}, "values": {"volume_Å3_per_atom": 12.93, "density_g_per_cm3": 2.74, "formation_energy_eV_per_atom": -2.574, "band_gap_eV": 4.01, "least_direct_gap_eV": 4.17, "magnetic_order": "none"}, "measured": ["Measured at 153 K: a = 11.625 Å, b = 7.101 Å, c = 13.744 Å and β = 106.87° (Yang et al., Crystal Growth & Design, 2011; COD 4500907). The relaxed volume is 4.8% larger. In the measured cell, the relaxed fractional coordinates put every atom within 0.07 Å of its measured place."], "notes_on_the_results": {"notes": ["Relaxed Rb₅Li₆B₁₁O₂₂: space group C2, 44 atoms in the primitive cell, 12.93 Å³ per atom, 2.74 g/cm³", "Neighbours: Rb1 has 10 O at 3.01 to 3.43 Å and 2 Li at 3.28 Å. Rb2 has 10 O at 2.85 to 3.50 Å and 2 Li at 3.36 and 3.47 Å [1 more O at 3.77 Å]. Rb3 has 9 O at 2.73 to 3.54 Å and 1 Li at 3.14 Å [1 more O at 3.64 Å]. Li1 has 4 O at 1.91 to 2.12 Å [LiO₄, with angles of 71 to 144°]. Li2 has 5 O at 1.94 to 2.23 Å. Li3 has 4 O at 1.86 to 2.06 Å [LiO₄, with angles of 71 to 135°]. B1, B4, B5 and B6 have 3 O at 1.34 to 1.44 Å. B2 and B3 have 4 O at 1.48 to 1.52 Å. O1, O10, O11 and O12 have 1 B at 1.34 to 1.35 Å, 2 Li at 1.86 to 2.06 Å and 2 Rb at 2.94 to 3.29 Å. O2 and O6 have 2 B at 1.48 to 1.50 Å (119 to 121° apart) and 2 Li at 2.03 to 2.12 Å. O3, O4 and O9 have 2 B at 1.40 to 1.51 Å (117 to 123° apart) and 2 Rb (1 at 2.73 to 2.85 and 1 at 3.32 to 3.54 Å). O5 has 2 B at 1.42 and 1.44 Å (121° apart), 1 Li at 2.22 Å and 2 Rb at 3.16 and 3.42 Å. O7 has 2 B at 1.42 and 1.48 Å (115° apart) and 3 Rb (1 at 3.17, 1 at 3.47 and 1 at 3.49 Å). O8 has 2 B at 1.40 and 1.52 Å (124° apart), 2 Li at 2.06 and 2.23 Å and 2 Rb at 3.42 and 3.43 Å. The shortest Li–B distance is 2.42 Å, Li–Li 2.69 Å and Rb–B 3.33 Å.", "Formation energy: −2.574 eV per atom, from bcc Rb (space group Im-3m), bcc Li (space group Im-3m), α-rhombohedral B (space group R-3m) and O₂ molecules.", "Magnetism: no moments survive from a start with parallel spins.", "Band gap (vdW-DF2): 4.01 eV, indirect, from a point near k = (0, 0.65, 0) to Γ. The least direct gap is 4.17 eV, at Γ. Here k is in the reciprocal axes of the conventional cell."]}, "run_times": {"this_calculation": ["The learned potential PET-MAD, first guess at the structure, which DFT may not use (44 atoms): 37 s on 4 vCPUs (Intel Xeon).", "VASP, vdW-DF2 single point, 2 runs (44 atoms): 19 min (15 k-points, spin-polarised, light settings) and 23 min (42 k-points) on 32 vCPUs (Intel Xeon).", "The learned potential PET-OMat, finite-difference Hessian to precondition DFT's relaxation (44 atoms): 21 s on 4 vCPUs (AMD EPYC).", "VASP, vdW-DF2 relaxation (44 atoms, 15 k-points, 6 steps): 26 min on 32 vCPUs (AMD EPYC).", "VASP, vdW-DF2 single point with band energies (44 atoms, 24 k-points, bands at 68 k-points): 17 min on 32 vCPUs (Intel Xeon).", "Together these used 46 vCPU-hours."]}}